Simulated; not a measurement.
{"formula": "Y2In", "space_group": "P6_3/mmc", "property": "surface energy and work function", "of": {"face": "(1 0 -1 0)", "termination": "YIn, with 2 Y at 1.46 Å beneath it as cut"}, "method": {"name": "r²SCAN on a slab", "program": "dft", "known_error": "In our r²SCAN tests on four faces of Fe and Ni, work functions were 0.25 to 1.0 eV too low, and Fe's mean surface energy matched measurement; other magnets' are untested."}, "notes": ["The slab was started in the crystal's magnetic order, and no other was tried at the face.", "The surface stress is rough: in our test on one face of a metal, it went from 0.8 to 1.9 N/m with the mesh and the thickness.", "The moments are sizes, for each element's outermost atoms, however deep those lie. Each is within a sphere whose radius is about 0.4 of its atom's shortest bond, so a change in that bond at the face changes the value by that alone.", "The cut breaks 21.9 Y–In (3.16 to 3.54 Å) and 10.9 Y–Y (3.51 Å) bonds per nm², for the two new faces together.", "The slab is bare and stoichiometric. A learned potential (PET-OMat) chose its cut and starting positions, from which r²SCAN relaxed it. A reconstruction may have been missed, and no other thickness was tried.", "The remaining notes are on the crystal's structure and ground state.", "r²SCAN can give a metal moments that are too large, or that the real one lacks, and can choose the wrong order."], "caution": "The crystal's structure or ground state is in some doubt; see the notes after the results.", "values": {"surface_energy_J_per_m2": 1.16, "work_function_eV": 3.53, "tensile_surface_stress_averaged_over_directions_N_per_m": 1.4, "outer_atoms_move_out_from_slab_middle_A": {"Y": 0.04, "In": -0.15}, "moment_within_spheres_of_topmost_atoms_μB": {"Y": 0.02}, "their_moment_within_spheres_in_the_crystal_μB": {"Y": 0.19}}, "structure": {"cell": {"a": 5.399, "c": 6.756}, "sites": [["Y", "2a", 0, 0, 0], ["Y", "2c", "1/3", "2/3", 0.25], ["In", "2d", "1/3", "2/3", 0.75]], "relaxed_in": "r²SCAN", "starting_structure": "a measured one from the Crystallography Open Database", "slab": {"atoms": 24, "thickness_A": 18.6, "surface_cell": {"a": 5.42, "b": 6.76, "gamma": 90.0}}}, "ground_state": {"method": "r²SCAN", "program": "dft", "energy_above_hull_meV_per_atom": 0, "magnetic_order": "antiferromagnetic", "kind_of_order_is_decided_in_this_method": false}, "notes_on_the_results": {"notes": ["The remaining notes are on the crystal's structure and ground state.", "The magnetic order is undecided, since the lowest states are too close to rank with confidence.", "In its magnetic order, a distortion strains the crystal by up to 0.3% and shifts atoms by up to 0.09 Å, which is averaged out in the structure that is given."]}, "run_times": {"this_property": ["The learned potential PET-OMat, first guess at the structure, which DFT may not use (24 atoms): 12 s on 4 vCPUs (Intel Xeon).", "The learned potential PET-OMat, screening and relaxations of candidate slabs, 4 runs: from 43 s (at most 96 atoms, 1 face) to 3.0 min (at most 96 atoms, 8 faces) on 16 vCPUs (AMD EPYC), summing to 7.3 min.", "r²SCAN relaxation in a fixed cell, 3 runs (spin-polarised, cell with vacuum): from 95 s (24 atoms, 42 k-points, 5 steps) to 4.2 min (48 atoms, 12 k-points, 6 steps) on 16 vCPUs (AMD EPYC), summing to 8.3 min.", "r²SCAN single point, 6 runs (spin-polarised): from 65 s (24 atoms, 288 k-points) to 3.1 min (48 atoms, 30 k-points, cell with vacuum) on 16 vCPUs (AMD EPYC), summing to 13 min.", "Together these used 7.6 vCPU-hours.", "These runs were for 3 cuts of its faces together."]}}